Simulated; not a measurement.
{"formula": "K3CdCr2Cl9", "space_group": "P-3m1", "property": "band gap", "method": {"name": "HSE06, without phonons or spin–orbit coupling", "program": "dft", "known_error": "In our tests on 44 magnetic insulators of 3d metals, HSE06 missed the measured gap, mostly an edge of absorption, by 0.7 eV on average, and was usually too wide."}, "notes": ["The least direct gap is taken within one spin.", "HSE06's band edges were sought on its k-mesh, at points where the ground state's bands lie at or near their edges, and where its own levels pointed to a narrower gap. So a place that symmetry doesn't fix is usually taken from those bands, and is only rough.", "HSE06 can hold up moments and open a false gap in a compound that is really a metal, as many with one d electron or a mixed valence are.", "Coordinates of k are in the reciprocal axes of the conventional cell.", "The remaining notes are on the crystal's structure and ground state.", "r²SCAN+U+rVV10 can choose the wrong magnetic order, or give one to a crystal that really has none."], "caution": "Some of these results are doubtful; see the notes after them.", "structure": {"cell": {"a": 7.065, "c": 8.664}, "sites": [["K", "1a", 0, 0, 0], ["K", "2d", "1/3", "2/3", 0.3343], ["Cd", "1b", 0, 0, 0.5], ["Cr", "2d", "1/3", "2/3", 0.8416], ["Cl", "3e", 0.5, 0, 0], ["Cl", "6i", 0.1707, 0.8293, 0.6747]], "relaxed_in": "r²SCAN+U+rVV10 (U = 1 eV on Cr)", "starting_structure": "a calculated one from the Alexandria database"}, "values": {"band_gap_eV": 1.39, "gap_type": "indirect", "valence_top_at": "near k = (0.25, 0.25, 0)", "conduction_bottom_at": "M", "least_direct_gap_eV": 1.43, "least_direct_gap_at": "near k = (0.25, 0.25, 0)", "sizes_of_the_largest_moments_within_atomic_spheres_μB": {"Cr": 3.49}}, "ground_state": {"method": "r²SCAN+U+rVV10", "program": "dft", "energy_above_hull_meV_per_atom": 54, "band_gap_eV": 0.0, "magnetic_order": "ferromagnetic"}, "notes_on_the_results": {"notes": ["Those differ slightly, which adds to the error of any difference between the runs, and can by itself fail a check.", "At their nearest, the two edges' k-points lie 0.26 Å⁻¹ apart.", "Both edges belong to the majority spin.", "HSE06's state is the lower of two that were found with the d or f orbitals filled differently, by 25 meV per atom.", "The structure was relaxed as a metal's, since r²SCAN+U+rVV10 leaves it no gap.", "The remaining notes are on the crystal's structure and ground state.", "The Cr ions lie on a symmetry axis and, by a rough count from the net moment, may have their d level partly filled, and no run started from a Jahn–Teller distortion that alternates from ion to ion. So r²SCAN+U+rVV10 could have missed a gap that needs such a distortion, or an order of the orbitals or charges.", "The ground state's Fermi level lies about 0.9 eV above a gap of about 0.8 eV, with 2 electrons between them for every 15 atoms, and about 1.1 eV below a gap of about 0.4 eV, with 2 holes between them for every 15 atoms.", "The crystal comes out as a metal with its U, which suits insulators: a U favours moments, and an order of charges or orbitals that would open a gap can be missed."]}, "run_times": {"this_property": ["HSE06 single point with band energies (15 atoms, 4×4×4 k-mesh, bands at 2 k-points, spin-polarised): 77 s on 16 vCPUs (Intel Xeon).", "HSE06 single point with band energies, 2 runs (15 atoms, 4×4×4 k-mesh, spin-polarised): 54 s (bands at 2 k-points) and 95 s (bands at 20 k-points) on 32 vCPUs (AMD EPYC).", "PBEsol+U single point (15 atoms, 9 k-points, spin-polarised): 11 s on 4 vCPUs (Intel Xeon).", "PBEsol+U search for the lowest filling of the orbitals (15 atoms, 9 k-points, spin-polarised, light settings): 3.0 min on 4 vCPUs (Intel Xeon).", "PBEsol+U single point, 5 runs (15 atoms, 9 k-points, spin-polarised): 11 to 24 s each on 4 vCPUs (Intel Xeon), summing to 78 s.", "Together these used 2.0 vCPU-hours."]}}